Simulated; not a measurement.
{"formula": "Sr2CaSe3", "space_group": "P-3m1", "property": "orbital make-up of the electronic states", "method": {"name": "r²SCAN+rVV10, with Löwdin's projections of the states", "program": "our DFT code", "known_error": "In our tests on 61 crystals, our DFT code and VASP agreed within 0.05 eV on a centre and 1 point on a share nine times in ten, but another choice of orbitals often changes a share by 10 to 60% of itself, and typically moves a centre by 0.1 eV, or by 0.3 for an early metal's d and 0.7 for a metal's p."}, "notes": ["Our DFT code projects the states on free atoms' orbitals, made orthogonal by Löwdin's method, and our own script averages over energy, so counts and shares are approximate.", "A shell's centre is the mean energy of the middle 80% of its filled states, over all its element's atoms, and its marks are the means around their 10% and 90% points. Its count includes its share of the bonds, so a formally empty shell has one too.", "Energies are from the valence-band top, and states are counted down to −17 eV. A shell may have gaps between its marks, so its centre is a mean and needn't be a level. Weight in a distant band can pull a mark far out, and the centre too.", "The shares of the highest filled and the lowest empty state are means over any states that are degenerate with them. Those within 0.3 eV can differ, since a flatter band nearby can outweigh that state.", "The rest of the states lies in shells that aren't named, such as most elements' outer s, or in no orbital, as between the atoms. Most metals' empty p shells aren't projected on, so their neighbours' counts and shares take in part of that weight.", "The empty d shells of Sr and Ca are projected on for the shares, and not for the counts.", "The d shells of Sr and Ca are wide enough to take in part of the neighbours' states, so their weight in the filled states can be too high.", "These states are calculated without spin–orbit coupling, which would split Se 4p.", "The remaining notes are on the crystal's structure and ground state.", "The gap in r²SCAN+rVV10 is typically 20 to 30% too narrow, by our tests."], "values": {"filled_shells": {"Se 4p": {"electrons_per_atom": 5.5, "centre_eV": -1.31, "lower_mark_eV": -2.3, "upper_mark_eV": -0.6}}, "shares_within_0.3_eV_of_the_valence_band_top_percent": {"Se 4p": 93, "Sr 4d": 4, "Ca 3d": 1, "the rest": 1}, "shares_within_0.3_eV_of_the_conduction_band_bottom_percent": {"Sr 4d": 68, "Ca 3d": 26, "Se 4p": 2, "the rest": 3}, "shares_of_the_highest_filled_state_percent": {"Se 4p": 99, "the rest": 1}, "shares_of_the_lowest_empty_state_percent": {"Sr 4d": 70, "Ca 3d": 27, "the rest": 3}}, "structure": {"cell": {"a": 4.334, "c": 10.627}, "sites": [["Sr", "2d", "1/3", "2/3", 0.328], ["Ca", "1a", 0, 0, 0], ["Se", "1b", 0, 0, 0.5], ["Se", "2d", "1/3", "2/3", 0.8446]], "relaxed_in": "r²SCAN+rVV10", "starting_structure": "a calculated one from the Open Quantum Materials Database"}, "ground_state": {"method": "r²SCAN+rVV10", "program": "our DFT code", "energy_above_hull_meV_per_atom": 9, "magnetic_order": "none"}, "run_times": {"this_property": ["Our DFT code, r²SCAN+rVV10 single point with density of states, 2 runs (6 atoms, 147 k-points, 1,350-point k-mesh for the density of states): 10 s each on 16 vCPUs (AMD EPYC).", "Of these, the runs added for the analysis of the shells (methods run: r²SCAN+rVV10) used 2.7 vCPU-minutes.", "Of these, the runs added for the analysis of the band edges (methods run: r²SCAN+rVV10) used 2.7 vCPU-minutes.", "A calculation may also rest on runs that weren't added for it."]}}